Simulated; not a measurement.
{"formula": "FeIr3", "space_group": "Pmmm", "property": "altermagnetism and spin splitting", "method": {"name": "r²SCAN", "program": "dft", "known_error": "Its classing of a given order agreed with a second analysis for all 137 antiferromagnets in our tests, so it is as sure as the calculated order and structure."}, "notes": ["The values leave out spin–orbit coupling.", "The remaining notes are on the crystal's structure and ground state.", "r²SCAN puts the magnetic metals Cr, Fe and Co too low in energy beside many of their compounds, so one that has been made can seem unstable, most of all where that element is among its competing phases.", "r²SCAN can give a metal moments that are too large, or that the real one lacks, and can choose the wrong order."], "caution": "The crystal's structure or ground state is in some doubt; see the notes after the results.", "structure": {"cell": {"a": 2.719, "b": 3.764, "c": 5.378}, "sites": [["Fe", "1a", 0, 0, 0], ["Ir", "1c", 0, 0, 0.5], ["Ir", "2t", 0.5, 0.5, 0.2455]], "relaxed_in": "r²SCAN", "starting_structure": "a calculated one from the Alexandria database"}, "values": {"is_altermagnet": false, "largest_spin_moment_within_a_sphere_μB": 3.12}, "ground_state": {"method": "r²SCAN", "program": "dft", "energy_above_hull_meV_per_atom": 51, "magnetic_order": "antiferromagnetic"}, "notes_on_the_results": {"notes": ["In the calculated order, spins are parallel out to 4.64 Å, and opposed in all of the Fe–Fe pairs at 5.38 Å and in none at 5.44 Å. The real crystal's pattern can be another.", "It isn't an altermagnet, since a translation takes one spin's atoms to the other's, which makes the two spins' bands the same at every k-point. None of the orders that were searched is one.", "The remaining notes are on the crystal's structure and ground state.", "Another structure of this formula, one from the Materials Project in space group I4/mmm, lies 35 meV per atom below the crystal.", "Another structure of this formula, one from the Materials Project in space group Pm-3m, lies 20 meV per atom below the crystal."]}}